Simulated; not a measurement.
{"formula": "ZnTiO3", "space_group": "P-1", "property": "band gap", "method": {"name": "HSE06, without phonons or spin–orbit coupling, but for the values that name the coupling", "program": "dft"}, "notes": ["HSE06's band edges were sought on its k-mesh, at points where the ground state's bands lie at or near their edges, and where its own levels pointed to a narrower gap. So a place that symmetry doesn't fix is usually taken from those bands, and is only rough.", "Coordinates of k are in the reciprocal axes of the conventional cell."], "values": {"band_gap_eV": 4.99, "gap_type": "indirect", "valence_top_at": "near k = (−0.05, 0.26, 0.29)", "conduction_bottom_at": "near k = (0.17, 0.16, 0.24)", "least_direct_gap_eV": 5.03, "least_direct_gap_at": "near k = (0.13, 0.15, 0.2)", "band_gap_with_spin_orbit_eV": 4.99}, "measured": ["Measured on ZnTiO3 (R-3): band gap 3.1 eV.", "Measured on ZnTiO3 (R-3): band gap 3.06 eV."], "structure": {"cell": {"a": 5.492, "b": 5.459, "c": 5.725, "alpha": 67.99, "beta": 65.25, "gamma": 70.11}, "sites": [["Zn", "2i", 0.0532, 0.4194, 0.2556], ["Ti", "2i", 0.2517, 0.9081, 0.0815], ["O", "2i", 0.0456, 0.7708, 0.9583], ["O", "2i", 0.1978, 0.6547, 0.3881], ["O", "2i", 0.3953, 0.1533, 0.1518]], "relaxed_in": "r²SCAN", "starting_structure": "a calculated one from the Alexandria database"}, "ground_state": {"method": "r²SCAN", "program": "dft", "energy_above_hull_meV_per_atom": 135, "band_gap_eV": 3.64, "magnetic_order": "none"}, "notes_on_the_results": {"notes": ["Spin–orbit coupling doesn't change the gap in r²SCAN on this structure, and so is taken not to change HSE06's.", "The remaining notes are on the crystal's structure and ground state.", "Another structure of this formula, one from the Materials Project in space group R-3, lies 126 meV per atom below the crystal."], "on_the_method": {"known_error": "In our tests on 35 oxides of early transition metals to which it gave over 4 eV, HSE06's gap was always wider than the measured one, mostly an edge of absorption, by 1.0 eV on average."}}, "run_times": {"this_property": ["HSE06 single point with band energies (10 atoms, 36 k-points, bands at 10 k-points): 12 s on 16 vCPUs (AMD EPYC).", "r²SCAN+SOC single point with band energies (10 atoms, 80 k-points, with a search for the band edges over many further k-points): 9 s on 16 vCPUs (AMD EPYC).", "Together these used 5.6 vCPU-minutes.", "Of these, the runs added for a study of the band edges with spin–orbit coupling (methods run: r²SCAN+SOC) used 2.4 vCPU-minutes.", "A calculation may also rest on runs that weren't added for it."]}}